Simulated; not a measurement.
{"formula": "SrCuAuSi2", "space_group": "I-4m2", "property": "Bader charges", "method": {"name": "r²SCAN, with Bader's analysis of the density", "program": "our DFT code", "known_error": "In our tests on over 100 crystals, our DFT code's and VASP's mean charges of an element differed by 0.01 e in the median, and by about 0.3 e at most, in perchlorates, where our DFT code's match a calculation with all the electrons."}, "notes": ["A Bader charge is not an oxidation state: in a salt it's usually smaller, and in an alloy it also counts how the atoms share the space.", "Our own script averages the atoms' charges, and gives any maximum of the density on a bond between two like atoms of a non-metal or metalloid to those atoms.", "Electrons between the atoms, as in an electride, count as an atom's unless the density has a maximum there.", "The values leave out spin–orbit coupling."], "structure": {"cell": {"a": 4.282, "c": 10.125}, "sites": [["Sr", "2a", 0, 0, 0], ["Cu", "2c", 0, 0.5, 0.25], ["Au", "2d", 0, 0.5, 0.75], ["Si", "4e", 0, 0, 0.3812]], "relaxed_in": "r²SCAN", "starting_structure": "a calculated one from the Open Quantum Materials Database"}, "values": {"mean_charges_e": {"Sr": 1.38, "Cu": -0.08, "Au": -1.04, "Si": -0.12}, "mean_basin_volumes_Å3": {"Sr": 17.3, "Cu": 15.2, "Au": 23.7, "Si": 18.3}}, "ground_state": {"method": "r²SCAN", "program": "our DFT code", "energy_above_hull_meV_per_atom": 34, "magnetic_order": "none"}, "run_times": {"this_property": ["Our DFT code, r²SCAN single point with Bader charges (5 atoms, 972 k-points): 19 s on 4 vCPUs (AMD EPYC)."]}}